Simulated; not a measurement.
{"formula": "OsP3O9", "space_group": "P-1", "property": "relaxed structure and formation energy", "method": {"name": "r²SCAN", "program": "dft", "known_error": "On oxides and halides in our tests, it missed measured formation enthalpies by 0.07 eV per atom and volumes by 1% on average. Its competing phases and elements may have used any of our builds. Put on one zero, their energies agreed within 0.13 meV per atom in nine of ten, but about one magnetic run in fifty ended in another state."}, "notes": ["A learned potential took the relaxation's first steps, and DFT finished it. No distortion of lower symmetry was looked for, except any that an order of spins or orbitals brings, so the crystal may be unstable against one.", "The values with spin–orbit coupling rest on a further run, with no atom moved and the spins started along c. All the others leave it out.", "The hull is built from a list of measured and predicted phases of these elements, in the same method. Most of those were relaxed by a learned potential and then loosely by DFT, which in a few left the potential's cell as it was.", "In our tests the cohesive energies of 22 transition metals missed by 0.4 eV per atom on average, and a compound carries its elements' errors in proportion.", "A label such as Os1 counts that element's sites, in the structure's order.", "The formation energy is relative to hcp Os, black P (measured enthalpies usually start from red P or else from white P, which lies higher) and O₂ molecules.", "Our list of phases has no other structure of this formula, so none was compared.", "The magnetic orders were compared without spin–orbit coupling, which is strong on Os, and can change which is lowest.", "r²SCAN can choose the wrong magnetic order, or give one to a crystal that really has none."], "caution": "Some of these results are doubtful; see the notes after them.", "structure": {"cell": {"a": 5.046, "b": 7.035, "c": 10.452, "alpha": 98.95, "beta": 92.19, "gamma": 91.89}, "sites": [["Os", "1a", 0, 0, 0], ["Os", "1g", 0, 0.5, 0.5], ["P", "2i", 0.2412, 0.3073, 0.2306], ["P", "2i", 0.4727, 0.0505, 0.8214], ["P", "2i", 0.4978, 0.3342, 0.6415], ["O", "2i", 0.0869, 0.2676, 0.1031], ["O", "2i", 0.0918, 0.2931, 0.35], ["O", "2i", 0.1828, 0.0781, 0.8436], ["O", "2i", 0.204, 0.3597, 0.627], ["O", "2i", 0.3348, 0.8727, 0.0697], ["O", "2i", 0.3406, 0.6652, 0.4748], ["O", "2i", 0.3827, 0.5134, 0.2381], ["O", "2i", 0.4614, 0.8621, 0.306], ["O", "2i", 0.4882, 0.1716, 0.2286]], "relaxed_in": "r²SCAN", "before_relaxation": {"source": "a guess, made by putting other elements into another crystal's structure, and relaxing or resizing it with learned potentials", "space_group": "P-1", "cell": {"a": 5.099, "b": 7.037, "c": 10.42, "alpha": 98.56, "beta": 92.18, "gamma": 92.34}, "sites": [["Os", "1a", 0, 0, 0], ["Os", "1g", 0, 0.5, 0.5], ["P", "2i", 0.2489, 0.3021, 0.2339], ["P", "2i", 0.4741, 0.0525, 0.8226], ["P", "2i", 0.4952, 0.3381, 0.6413], ["O", "2i", 0.0969, 0.2626, 0.1065], ["O", "2i", 0.1065, 0.29, 0.3558], ["O", "2i", 0.1905, 0.0845, 0.8475], ["O", "2i", 0.2048, 0.3567, 0.6244], ["O", "2i", 0.3296, 0.8773, 0.0688], ["O", "2i", 0.3412, 0.6587, 0.4742], ["O", "2i", 0.3916, 0.5073, 0.2391], ["O", "2i", 0.4588, 0.8552, 0.3033], ["O", "2i", 0.4938, 0.1674, 0.2316]]}}, "values": {"formation_energy_eV_per_atom": -1.909, "energy_above_hull_meV_per_atom": 18, "cohesive_energy_eV_per_atom": 5.28, "band_gap_eV": 0.85, "gap_is_direct": false, "least_direct_gap_eV": 0.94, "density_g_per_cm3": 3.88, "volume_Å3_per_atom": 14.08, "magnetic_order": "ferrimagnetic", "kind_of_order_is_decided_in_this_method": true, "net_moment_μB_per_formula_unit": 0.0, "formation_energy_with_spin_orbit_eV_per_atom": -1.917, "band_gap_with_spin_orbit_eV": 0.81, "dimensions_of_bonding": 3, "is_polar": false, "nearest_neighbours_Å": {"P–O": 1.49, "Os–O": 2.04}, "neighbours": {"Os1 and Os2": "6 O at 2.04 to 2.10 Å [OsO₆ octahedron, angles 85 to 95°]", "P1, P2 and P3": "4 O at 1.49 to 1.61 Å", "O1, O2, O3, O4, O5 and O6": "1 P at 1.49 to 1.50 Å and 1 Os at 2.04 to 2.10 Å (P–O–Os 123 to 131°)", "O7, O8 and O9": "2 P at 1.58 to 1.61 Å (132 to 137° apart)"}, "lowest_mixture_of_other_formulas": [{"formula": "P2O5", "space_group": "Pnma", "share_of_atoms": 0.538, "formation_energy_eV_per_atom": -2.118, "structure_is_from": "the Materials Project"}, {"formula": "Os2O(PO4)(P2O7)", "space_group": "Pbcm", "share_of_atoms": 0.436, "formation_energy_eV_per_atom": -1.805, "structure_is_by_analogy": true}, {"formula": "Os", "share_of_atoms": 0.026}], "energy_above_that_mixture_meV_per_atom": 18}, "notes_on_the_results": {"notes": ["Through its 6 O, each Os shares corners with 6 P. Through its 4 O, each P shares corners with 2 Os and 2 P (P–O–P 132 to 137°).", "The relaxed crystal is itself among the listed phases, one built by analogy with a form of RuP₃O₉.", "Its opposed Os moments are equal, as in an antiferromagnet, and it counts as ferrimagnetic only because no symmetry relates their sites.", "The band gap runs from the top of the valence bands at the zone-boundary point k = (0.5, −0.5, 0.5) in the spin of the positive moments to the bottom of the conduction bands at the zone-boundary point k = (0.5, 0, −0.5) in the other. The least direct gap within one spin lies at a point near k = (0.47, 0.32, 0.26). Here k is in the reciprocal axes of the conventional cell.", "Without a U, the gap in r²SCAN of a compound with moments on an open d shell can be several times too narrow."]}, "run_times": {"relaxation_and_ground_state": ["The learned potential PET-MAD, first guess at the structure, which DFT may not use (26 atoms): 17 s on 4 vCPUs (AMD EPYC).", "r²SCAN single point, 24 runs: from 6 s (26 atoms, 36 k-points, light settings) to 2.1 min (52 atoms, 60 k-points, spin-polarised) on 16 vCPUs (Intel Xeon), summing to 12 min.", "r²SCAN relaxation (26 atoms, 60 k-points, spin-polarised, 6 steps): 32 s on 16 vCPUs (Intel Xeon).", "r²SCAN single point with band energies, 3 runs (26 atoms, spin-polarised): from 24 s (36 k-points, bands at 18 k-points) to 65 s (120 k-points, bands at 82 k-points) on 16 vCPUs (Intel Xeon), summing to 2.3 min.", "r²SCAN+SOC single point with band energies (26 atoms, 36 k-points, bands at 18 k-points): 65 s on 16 vCPUs (Intel Xeon).", "Together these used 4.3 vCPU-hours."]}}